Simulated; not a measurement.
{"formula": "K3Ce2NpN6", "space_group": "C2/m", "property": "refractive index and optical absorption", "method": {"name": "r²SCAN by independent particles, moved to HSE06's gap, without excitons, local fields, phonons or spin–orbit coupling", "program": "dft", "known_error": "In our tests on 54 crystals with direct gaps over 1.2 eV, it missed the refractive index measured below the gap by 3% on average, while Abbe numbers were about a quarter too high, and absorption near the edge was often only half the measured."}, "notes": ["The onsets share the error of HSE06's gap. In our three tests on gaps that end in an empty f level, HSE06 without spin–orbit coupling lay 0 to 1.1 eV above the measured optical gap.", "Coordinates of k are in the reciprocal axes of the conventional cell.", "The remaining notes are on the crystal's structure and ground state.", "With spin–orbit coupling a gap in r²SCAN is usually too narrow, so it needn't be nearer the real one than the gap without."], "caution": "Some of these results are doubtful; see the notes after them.", "structure": {"cell": {"a": 6.161, "b": 10.674, "c": 6.671, "beta": 107.95}, "sites": [["K", "2a", 0, 0, 0], ["K", "4g", 0, 0.3347, 0], ["Ce", "4h", 0, 0.1667, 0.5], ["Np", "2d", 0, 0.5, 0.5], ["N", "4i", 0.2516, 0, 0.6633], ["N", "8j", 0.2061, 0.3484, 0.664]], "relaxed_in": "r²SCAN", "starting_structure": "a calculated one from the Alexandria database"}, "values": {"refractive_index_at_long_wavelengths": 2.5, "electronic_permittivity": 6.27, "refractive_index_at_589_nm": 2.72, "refractive_index_at_589_nm_by_polarisation": {"perpendicular to the ab plane": 2.25, "along b": 2.93, "along a": 2.93}, "birefringence_at_long_wavelengths": 0.519, "birefringence_at_589_nm": 0.676, "abbe_number": null, "onset_of_direct_absorption_at_1_per_μm_eV": 2.78, "onset_above_band_gap_eV": 0.37, "onset_of_direct_absorption_at_10_per_μm_eV": 3.03, "direct_absorption_at_589_nm_per_μm": 0, "efficiency_of_an_ideal_solar_cell_0.5_μm_thick_by_direct_absorption_percent": 6.8}, "ground_state": {"method": "r²SCAN", "program": "dft", "energy_above_hull_meV_per_atom": 23, "magnetic_order": "none"}, "notes_on_the_results": {"notes": ["Every transition is moved up by 1.40 eV, which makes the least direct gap 2.41 eV, as in HSE06. That is also its band gap.", "The transition across r²SCAN's least direct gap, at the zone-boundary point k = (0, 0, 0.5), is forbidden or nearly so: its Kane energy 2|p|²/m is under 0.01 eV. The first transition at that point whose mean Kane energy is 1 eV or more lies 2.50 eV higher.", "Direct absorption that is under 1 per μm, but can still matter in a thick piece, begins at the least direct gap of 2.41 eV.", "Some polarisation reaches 1 per μm at 2.77 eV, and at 2.92 eV all of them do, a spread of 0.15 eV. The first polarisation lies at 3° from a and the last perpendicular to the ab plane, 85° apart.", "Up to 9 eV, the mean ε₂, smoothed by 0.1 eV, has peaks of 6.0 at 3.3 eV, 6.3 at 3.8 eV and 7.3 at 5.0 eV.", "The mean index rises by 0.2384 from 656 to 486 nm, for an Abbe number of 7.2, which doesn't count, since the crystal absorbs at or near those wavelengths.", "Sunlight (AM1.5G) offers 7.3 mA/cm² above the band gap of 2.41 eV, of which a film 500 nm thick on a mirror, with no reflection at its front, absorbs 3.5. With only the radiative loss of a perfect absorber with that gap, a film's efficiency would be 6.8%. That is as uncertain as the absorption near the edge.", "The shift exceeds the gap that it corrects, so the strength of the absorption near the edge is uncertain. With an empty 5f shell, the real absorption can begin far under HSE06's gap. UO₃'s begins about 1 eV under it (Wei et al., Chem. Sci. 16, 6744, 2025), and uranyl salts absorb from 2.5 eV (Skrodzki et al., Sci. Rep. 8, 11629, 2018), though our HSE06 gives UO₂F₂ a gap of 5.0 eV. If p, d or f levels of Np form a band edge, spin–orbit coupling mixes them, which can brighten a weak or forbidden transition, though not one that parity forbids, and can shrink the spread between polarisations. r²SCAN misplaces the f levels of Ce and Np, so the transitions from or to them are unreliable.", "Spin–orbit coupling, which is left out, narrows the least direct gap by 0.18 eV, and may move the onsets by as much.", "The remaining notes are on the crystal's structure and ground state.", "At its size, the gap in r²SCAN is typically 20 to 40% too narrow, by our tests, and can be under half the real one."]}, "run_times": {"this_property": ["HSE06 single point with band energies (12 atoms, 80 k-points, bands at 4 k-points): 75 s on 16 vCPUs (AMD EPYC).", "r²SCAN single point with independent-particle optics, 2 runs (12 atoms, 100 k-points): 32 s (1 k-point for the optics, 53 empty bands) and 11 min (79 empty bands, k·p interpolation between the k-points) on 4 vCPUs.", "Together these used 66 vCPU-minutes."]}}